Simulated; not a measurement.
{"formula": "Na2LiB5P2O14", "space_group": "P2_1/m", "property": "electric field gradients and quadrupole couplings", "method": {"name": "r²SCAN", "program": "dft", "known_error": "In our tests on 74 crystals, 83 quadrupole couplings of various elements lay typically 10% from the measured ones, and within 25% four times in five, though small ones can be far off."}, "notes": ["The gradients are for atoms at rest. Vzz is the tensor's principal value of largest size. A coupling is the size of eQVzz/h, for the isotope's tabulated quadrupole moment Q (Stone, IAEA, INDC(NDS)-0833, 2021). A site's number counts its element's sites in the structure's order.", "The remaining notes are on the crystal's structure and ground state.", "The gap in r²SCAN is typically 20 to 30% too narrow, by our tests."], "caution": "Some of these results are doubtful; see the notes after them.", "values": {"sites": {"Na1": {"Vzz_1e21_V_per_m2": -1.34, "asymmetry": 0.18, "isotope": "23Na", "quadrupole_coupling_size_MHz": 3.36, "highest_NQR_line_MHz": 1.69}, "Na2": {"Vzz_1e21_V_per_m2": -1.28, "asymmetry": 0.46, "isotope": "23Na", "quadrupole_coupling_size_MHz": 3.22, "highest_NQR_line_MHz": 1.66}, "Li": {"Vzz_1e21_V_per_m2": -0.115, "asymmetry": 0.15, "isotope": "7Li", "quadrupole_coupling_size_MHz": 0.112, "highest_NQR_line_MHz": 0.056}, "B1": {"Vzz_1e21_V_per_m2": 2.48, "asymmetry": 0.3, "Vzz_axis": "along b", "isotope": "11B", "quadrupole_coupling_size_MHz": 2.44, "highest_NQR_line_MHz": 1.24}, "B2": {"Vzz_1e21_V_per_m2": -0.96, "asymmetry": 0.43, "Vzz_axis": "at 36° to its shortest bond (to O)", "isotope": "11B", "quadrupole_coupling_size_MHz": 0.942, "highest_NQR_line_MHz": 0.485}, "B3": {"Vzz_1e21_V_per_m2": -0.83, "asymmetry": 0.7, "Vzz_axis": "at 28° to its shortest bond (to O)", "isotope": "11B", "quadrupole_coupling_size_MHz": 0.815, "highest_NQR_line_MHz": 0.439}, "B4": {"Vzz_1e21_V_per_m2": 0.45, "asymmetry": 0.36, "Vzz_axis": "along b", "isotope": "11B", "quadrupole_coupling_size_MHz": 0.439, "highest_NQR_line_MHz": 0.224}, "B5": {"Vzz_1e21_V_per_m2": 2.44, "asymmetry": 0.25, "Vzz_axis": "along b", "isotope": "11B", "quadrupole_coupling_size_MHz": 2.39, "highest_NQR_line_MHz": 1.21}, "P": {"Vzz_1e21_V_per_m2": -4.52, "asymmetry": 0.2}, "O1": {"Vzz_1e21_V_per_m2": 8.04, "asymmetry": 0.25, "isotope": "17O", "quadrupole_coupling_size_MHz": 4.98, "highest_NQR_line_MHz": 1.48}, "O2": {"Vzz_1e21_V_per_m2": 9.25, "asymmetry": 0.04, "isotope": "17O", "quadrupole_coupling_size_MHz": 5.73, "highest_NQR_line_MHz": 1.72}, "O3": {"Vzz_1e21_V_per_m2": 8.96, "asymmetry": 0.99, "isotope": "17O", "quadrupole_coupling_size_MHz": 5.55, "highest_NQR_line_MHz": 1.47}, "O4": {"Vzz_1e21_V_per_m2": 8.87, "asymmetry": 0.15, "isotope": "17O", "quadrupole_coupling_size_MHz": 5.49, "highest_NQR_line_MHz": 1.64}, "O5": {"Vzz_1e21_V_per_m2": 9.59, "asymmetry": 0.03, "isotope": "17O", "quadrupole_coupling_size_MHz": 5.94, "highest_NQR_line_MHz": 1.78}, "O6": {"Vzz_1e21_V_per_m2": 8.72, "asymmetry": 0.02, "isotope": "17O", "quadrupole_coupling_size_MHz": 5.4, "highest_NQR_line_MHz": 1.62}, "O7": {"Vzz_1e21_V_per_m2": 11.0, "asymmetry": 0.58, "isotope": "17O", "quadrupole_coupling_size_MHz": 6.82, "highest_NQR_line_MHz": 1.93}, "O8": {"Vzz_1e21_V_per_m2": 11.8, "asymmetry": 0.39, "isotope": "17O", "quadrupole_coupling_size_MHz": 7.33, "highest_NQR_line_MHz": 2.14}, "O9": {"Vzz_1e21_V_per_m2": 8.12, "asymmetry": 0.17, "isotope": "17O", "quadrupole_coupling_size_MHz": 5.03, "highest_NQR_line_MHz": 1.5}, "O10": {"Vzz_1e21_V_per_m2": 11.0, "asymmetry": 0.55, "isotope": "17O", "quadrupole_coupling_size_MHz": 6.8, "highest_NQR_line_MHz": 1.94}}}, "structure": {"cell": {"a": 8.214, "b": 9.209, "c": 8.348, "beta": 115.82}, "sites": [["Na", "2e", 0.1038, 0.25, 0.0366], ["Na", "2e", 0.3399, 0.25, 0.4615], ["Li", "2e", 0.5148, 0.25, 0.2156], ["B", "2e", 0.1094, 0.25, 0.6989], ["B", "2e", 0.4475, 0.25, 0.8491], ["B", "2e", 0.7658, 0.25, 0.0443], ["B", "2e", 0.7787, 0.25, 0.596], ["B", "2e", 0.9154, 0.25, 0.3833], ["P", "4f", 0.3479, 0.5575, 0.2281], ["O", "2e", 0.0887, 0.25, 0.5248], ["O", "2e", 0.2717, 0.25, 0.8428], ["O", "2e", 0.5864, 0.25, 0.0277], ["O", "2e", 0.766, 0.25, 0.4156], ["O", "2e", 0.911, 0.25, 0.2198], ["O", "2e", 0.9617, 0.25, 0.7316], ["O", "4f", 0.202, 0.6185, 0.0495], ["O", "4f", 0.317, 0.618, 0.387], ["O", "4f", 0.3453, 0.1045, 0.2327], ["O", "4f", 0.4659, 0.1184, 0.7482]], "relaxed_in": "r²SCAN", "starting_structure": "a calculated one from the Materials Project"}, "ground_state": {"method": "r²SCAN", "program": "dft", "energy_above_hull_meV_per_atom": 0, "magnetic_order": "none"}, "notes_on_the_results": {"notes": ["By Löwdin's projections, B1's p orbital along the axis of Vzz holds 0.51 electrons, and the two across it 0.61 each on average; B2's p orbital along the axis of Vzz holds 0.60 electrons, and the two across it 0.57 each on average; B5's p orbital along the axis of Vzz holds 0.50 electrons, and the two across it 0.61 each on average. These counts move charge from anions to cations, so they compare only between sites with like neighbours, and to about 0.03 electron. In our tests an imbalance of under 0.2 electron followed the gradient poorly.", "Where the asymmetry is near 1, Vzz's sign and axis say little."]}, "run_times": {"this_property": ["r²SCAN single point with electric field gradients (48 atoms, 72 k-points): 15 s on 16 vCPUs (AMD EPYC).", "r²SCAN single point (48 atoms, 72 k-points): 30 s on 16 vCPUs (AMD EPYC).", "Together these used 12 vCPU-minutes."]}}